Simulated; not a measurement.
{"formula": "NaV2O4", "space_group": "Pmmn", "property": "Bader charges", "method": {"name": "r²SCAN+U (U = 1 eV on V), with Bader's analysis of the density", "program": "our DFT code", "known_error": "In our tests on over 100 crystals, our DFT code's and VASP's mean charges of an element differed by 0.01 e in the median, and by about 0.3 e at most, in perchlorates, where our DFT code's match a calculation with all the electrons."}, "notes": ["Sites are numbered by element in the order of the structure's list, and are given only where an element's atoms differ by 0.05 e or more.", "A Bader charge is not an oxidation state: in a salt it's usually smaller, and in an alloy it also counts how the atoms share the space.", "Our own script averages the atoms' charges, and gives any maximum of the density on a bond between two like atoms of a non-metal or metalloid to those atoms.", "The remaining notes are on the crystal's structure and ground state.", "A real form can lie above another if it is made at high pressure or temperature. DFT can also misrank two forms, as r²SCAN puts rutile above anatase, and hcp Co above bcc.", "In our tests on oxides, the gap in r²SCAN with a U missed measured ones by 0.5 eV on average, and was about as often too wide as too narrow.", "r²SCAN+U can choose the wrong magnetic order, or give one to a crystal that really has none."], "caution": "The crystal's structure or ground state is in some doubt; see the notes after the results.", "structure": {"origin_choice": 2, "cell": {"a": 5.981, "b": 11.267, "c": 4.948}, "sites": [["Na", "2a", 0.25, 0.25, 0.1561], ["Na", "2b", 0.25, 0.75, 0.4704], ["V", "4c", 0, 0, 0], ["V", "4e", 0.25, 0.01, 0.5168], ["O", "4e", 0.25, 0.0977, 0.8257], ["O", "4e", 0.25, 0.5824, 0.1808], ["O", "8g", 0.0058, 0.5929, 0.6631]], "relaxed_in": "r²SCAN+U (U = 1 eV on V)", "starting_structure": "a calculated one from the Materials Project"}, "values": {"mean_charges_e": {"Na": 0.9, "V": 2.04, "O": -1.25}, "charges_of_unlike_sites_e": {"V1": 1.98, "V2": 2.11, "O1": -1.21, "O2": -1.25, "O3": -1.26}, "mean_basin_volumes_Å3": {"Na": 9.1, "V": 7.3, "O": 14.7}}, "ground_state": {"method": "r²SCAN+U", "program": "our DFT code", "energy_above_hull_meV_per_atom": 35, "magnetic_order": "ferromagnetic", "kind_of_order_is_decided_in_this_method": false}, "notes_on_the_results": {"notes": ["The remaining notes are on the crystal's structure and ground state.", "Another structure of this formula, one from the Materials Project in space group Pnma, lies 35 meV per atom below the crystal.", "The magnetic order is undecided, since the lowest states are too close to rank with confidence.", "The gap depends on the order: in r²SCAN+U and on the same k-points, another state, with opposed spins and no net moment, has a gap that is 0.08 eV wider."]}, "run_times": {"this_property": ["Our DFT code, r²SCAN+U single point with Bader charges (28 atoms, 128 k-points, spin-polarised): 51 s on 16 vCPUs (AMD EPYC)."]}}